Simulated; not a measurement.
{"formula": "GaAlN2", "space_group": "P-4m2", "property": "point defect", "of": {"defect": "interstitial H"}, "method": {"name": "DD-RSH-CAM supercell at one k-point, with the atoms held where r²SCAN left them after a search in PBEsol, and corrected for its size", "program": "VASP 6.6.1, with our DFT code for the band gap and the permittivities, and pydefect 0.10.1 for the correction", "known_error": "Hydrogen's levels were 0.13 eV from measured ones on average in eight semiconductors, though in wide gaps it came out deep where a shallow state is also seen."}, "notes": ["Charges from +1 to −1 were calculated, in a supercell of 72 atoms whose images lie 9.9 Å apart. There, at one mean-value k-point, away from Γ, VASP relaxed ten defect structures with PBEsol, and then, with r²SCAN, the best at each charge that the defect held. A relaxation stops, often at its first step in the second functional, once it is predicted to gain under 4 meV more in the first or 8 meV in the second, and that gain is counted. One that runs out of steps may have up to 50 meV left. The size correction (after Kumagai and Oba) uses a static permittivity of 8.8 to 8.9 by axis.", "VASP then ran DD-RSH-CAM on four of the defect's structures and on the perfect cell, with the atoms held. Those are the states that were stable in r²SCAN or might become so, and the hybrid hasn't tested any other charge. The valence-band top is the perfect cell's highest level, moved by r²SCAN's step from its k-point to the true top, and the gap of 4.8 eV is DD-RSH-CAM's by our DFT code. DD-RSH-CAM's share of exact exchange falls from 100% at short range to 21% at long range, which is the inverse of the crystal's electronic permittivity, and is half way between at 0.3 Å.", "Only its likeliest places were calculated, so a lower one may have been missed. Only the nearest neighbours are listed, so longer bonds may be left out.", "The remaining notes are on the crystal's structure and ground state.", "The gap in r²SCAN is typically 20 to 30% too narrow, by our tests."], "caution": "The crystal's structure or ground state is in some doubt; see the notes after the results.", "values": {"host_band_gap_eV": 4.8, "stable_charges": [1, -1], "transition_levels": [{"charges": "+1/-1", "above_valence_band_eV": 3.46, "below_conduction_band_eV": 1.34}]}, "structure": {"cell": {"a": 3.139, "c": 4.423}, "sites": [["Ga", "1a", 0, 0, 0], ["Al", "1c", 0.5, 0.5, 0.5], ["N", "2g", 0, 0.5, 0.2609]], "relaxed_in": "r²SCAN", "starting_structure": "a calculated one from the Open Quantum Materials Database"}, "ground_state": {"method": "r²SCAN", "program": "our DFT code", "energy_above_hull_meV_per_atom": 16, "magnetic_order": "none"}, "notes_on_the_results": {"notes": ["As the Fermi level rises through the gap, the defect's charge goes from +1 to −1. (+1/−1) lies 3.46 eV above the valence-band top and 1.34 eV below the conduction-band bottom. It takes more than one electron at once (negative U), and there the charge 0 lies 1.05 eV higher.", "Counting from the valence-band top, the study from r²SCAN's energies, in HSE06's gap of 4.2 eV, has (+1/−1) at 2.89 eV. That puts (+1/−1) 1.28 eV below HSE06's conduction-band bottom.", "At a charge of +1, it has 1 N at 1.05 Å. At a charge of −1, it has 2 Al at 1.79 Å and 2 Ga at 1.86 Å.", "The remaining notes are on the crystal's structure and ground state.", "Another structure of this formula, one from the Materials Project in space group P3m1, lies 8 meV per atom below the crystal."]}, "run_times": {"this_property": ["Our DFT code, r²SCAN DFPT permittivity and Born charges with their ground state (4 atoms, 192 k-points, further k-points of its own for the field's response): 10 s on 4 vCPUs (AMD EPYC).", "Our DFT code, RPA@r²SCAN dielectric matrix at one q-point with its ground state (4 atoms, 8 k-points, 391 empty bands, 150 eV screening cutoff): 2 s on 4 vCPUs (AMD EPYC).", "Our DFT code, DD-RSH-CAM single point (4 atoms, 108 k-points): 18 s on 16 vCPUs (Intel Xeon).", "Our DFT code, DD-RSH-CAM's screened stand-in single point with band energies (4 atoms, 108 k-points, bands at 1 k-point): 8 s on 16 vCPUs (AMD EPYC).", "Our DFT code, r²SCAN single point (4 atoms, 192 k-points): 4 s on 4 vCPUs (Intel Xeon).", "Our DFT code, HSE06 single point with band energies (4 atoms, 108 k-points, bands at 1 k-point): 6 s on 16 vCPUs (Intel Xeon).", "Our DFT code, r²SCAN single point with band energies (4 atoms, 567 k-points, bands at 4 k-points): 5 s on 4 vCPUs (Intel Xeon).", "Our DFT code, r²SCAN DFPT Γ-point phonons, permittivity and Born charges with their ground state (4 atoms, 192 k-points, further k-points of its own for the field's response): 11 s on 4 vCPUs (AMD EPYC).", "pydefect, finite-size charge corrections, 15 runs: 2 to 3 s each on 4 vCPUs (AMD EPYC), summing to 31 s.", "Its runs, timed or not, include those on the perfect crystal, and the semilocal search for the defect's structures."]}}